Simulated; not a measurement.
{"formula": "ZnF2", "space_group": "P4_2/mnm", "property": "the formation energy and the cohesive energy", "method": {"name": "the RPA on formation and cohesion, starting from the crystal as relaxed in r²SCAN", "program": "VASP 6.6.1", "as_run": ["VASP calculated the energy by the RPA, with exact exchange, on r²SCAN's orbitals, for the structure that r²SCAN relaxed, and moved no atom."], "by_quantity": ["formation energy, cohesive energy: RPA"], "in_general": "Exact exchange plus correlation in the random-phase approximation (RPA), on r²SCAN's orbitals, for the relaxed crystal, its elements and most free atoms, without vibrations. It takes metals and magnets. In our tests it missed 41 measured formation enthalpies by 0.05 eV per atom on average, and r²SCAN by 0.07. Twelve light insulators' cohesive energies were 0.1 to 0.4 eV per atom below the measurements in Goldzak et al. (2022). VASP gives the exchange and correlation energies. In a second check, our DFT code repeats them for the crystal and most elements, but no free atom. Our own scripts combine and extrapolate runs with several cutoffs, k-meshes, boxes and frozen cores.", "caveats": ["In our tests the RPA bound most nonmagnetic oxides and fluorides too weakly, usually by under 0.1 eV per atom, and at worst by about 0.2.", "The error is judged from the changes with the k-mesh and from tests against a second program. The cohesive energy's error also has an allowance for the free atoms, which is largest, and partly a guess, for an open d shell. Both errors leave out the RPA's own error.", "The RPA's orbitals, r²SCAN's and not PBEsol's, were chosen here partly because they matched measured energies and volumes slightly better, in tests that may have included this crystal."]}, "notes": ["VASP calculated the energy by the RPA, with exact exchange, on r²SCAN's orbitals, for the structure that r²SCAN relaxed, and moved no atom.", "The error is judged from the changes with the k-mesh and from tests against a second program. The cohesive energy's error also has an allowance for the free atoms, which is largest, and partly a guess, for an open d shell. Both errors leave out the RPA's own error. Between two forms of one formula the elements cancel, which usually leaves an error of 0.01 to 0.025 eV per atom. The calculations went as far as 63 k-points for ZnF₂."], "values": {"formation_energy_by_the_RPA_in_eV_per_atom": -2.57, "cohesive_energy_by_the_RPA_in_eV_per_atom": 3.42}, "structure": {"cell": {"a": 4.704, "c": 3.126}, "sites": [["Zn", "2a", 0, 0, 0], ["F", "4f", 0.3032, 0.3032, 0]], "relaxed_in": "r²SCAN", "starting_structure": "a measured one from the Crystallography Open Database"}, "notes_on_the_results": {"notes": ["Formation energy by the RPA: −2.57 ± 0.03 eV per atom, from hcp Zn (space group P6_3/mmc) and F₂ molecules, whose energies were found beforehand. Solid Zn is as r²SCAN+rVV10 relaxed it.", "r²SCAN itself gives a formation energy of −2.591 eV per atom. In our tests the RPA bound most nonmagnetic oxides and fluorides too weakly, usually by under 0.1 eV per atom, and at worst by about 0.2.", "Cohesive energy by the RPA: 3.42 ± 0.06 eV per atom, from free atoms, without zero-point motion. For comparison, it gives 1.11 for hcp Zn and 0.72 for F₂ molecules, in eV per atom.", "r²SCAN itself gives a cohesive energy of 3.67 eV per atom. On the same structure as the RPA, exact exchange alone gives 2.5 eV per atom."], "on_the_method": {"uncertainty_of_the_calculation": {"formation energy": "0.03 eV per atom", "cohesive energy": "0.06 eV per atom"}}}, "run_times": {"this_calculation": ["Choice of k-meshes: 4 s on 4 vCPUs (AMD EPYC).", "VASP, r²SCAN ground state, 4 runs (6 atoms): from 17 s (36 k-points) to 61 s (432 k-points) on 16 vCPUs, summing to 2.0 min.", "VASP, RPA@r²SCAN total energy with its ground state (6 atoms, 12 k-points, 540 eV cutoff, all bands, 360 eV response cutoff): 18 min on 16 vCPUs (AMD EPYC).", "VASP, RPA@r²SCAN total energy at reduced cutoffs with its ground state, 3 runs (6 atoms, 400 eV cutoff, bands to 220 eV, 150 eV response cutoff): from 72 s (12 k-points) to 9.5 min (63 k-points) on 16 vCPUs, summing to 16 min.", "Together these used 9.6 vCPU-hours."]}}